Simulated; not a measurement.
{"formula": "K3IO5", "space_group": "P4/nmm", "property": "lattice thermal conductivity", "of": {"temperature_K": 300}, "method": {"name": "harmonic phonons by finite displacements in r²SCAN", "program": "Our DFT code for the forces and phonopy 4.13 for the interpolation, with our own scripts for the force constants and sums", "known_error": "In our tests of r²SCAN, 11 of 136 crystals with a measured structure had an imaginary mode, and in 7 crystals whose lowest mode was at 20i to 73i cm⁻¹, VASP's lay within 9 cm⁻¹ of it."}, "notes": ["The values leave out spin–orbit coupling.", "The remaining notes are on the crystal's structure and ground state.", "The gap in r²SCAN is typically 20 to 30% too narrow, by our tests."], "caution": "Some of these results are doubtful; see the notes after them.", "structure": {"origin_choice": 2, "cell": {"a": 6.233, "c": 8.121}, "sites": [["K", "2a", 0.75, 0.25, 0], ["K", "2b", 0.75, 0.25, 0.5], ["K", "2c", 0.25, 0.25, 0.2101], ["I", "2c", 0.25, 0.25, 0.7413], ["O", "2c", 0.25, 0.25, 0.5196], ["O", "8j", 0.0444, 0.0444, 0.7874]], "relaxed_in": "r²SCAN", "starting_structure": "a calculated one from the Materials Project"}, "values": {"conductivity_W_per_m_K": null}, "ground_state": {"method": "r²SCAN", "program": "our DFT code", "energy_above_hull_meV_per_atom": 18, "magnetic_order": "none"}, "notes_on_the_results": {"notes": ["No conductivity was calculated, since the Boltzmann equation needs every phonon to be real.", "There are imaginary modes at 6 of the 6 wavevectors that were calculated. The lowest calculated mode is 71i cm⁻¹ at Γ. It has 100% of its kinetic energy on O, and moves the atoms mostly along c. O moves furthest. So the crystal would distort at 0 K, unless zero-point motion prevents it. Heat can make such a structure stable, which harmonic phonons can't show.", "The remaining notes are on the crystal's structure and ground state.", "The crystal's relaxation began in space group P4/ncc with 36 atoms in the primitive cell, and ended within 0.03 Å of the higher symmetry of space group P4/nmm.", "The crystal lies 18 meV per atom above another structure of this formula, one built by analogy in space group P3_121."]}, "run_times": {"this_property": ["Our DFT code, r²SCAN single point (18 atoms, 128 k-points): 25 s on 4 vCPUs (AMD EPYC).", "Our DFT code, r²SCAN single point, 46 runs: from 14 s (18 atoms, 128 k-points) to 57 s (36 atoms, 64 k-points) on 16 vCPUs, summing to 23 min.", "Our DFT code, r²SCAN DFPT permittivity and Born charges with their ground state (18 atoms, 54 k-points, further k-points of its own for the field's response): 27 s on 16 vCPUs (AMD EPYC).", "phonopy, phonon spectrum and thermal properties from given force constants (18 atoms): 4 s on 4 vCPUs (AMD EPYC).", "phonopy, phonon density of states from given force constants (18 atoms): 2 s on 4 vCPUs (AMD EPYC).", "Together these used 6.3 vCPU-hours."]}}